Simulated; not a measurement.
{"formula": "ScCrC2", "space_group": "P6_3/mmc", "property": "relaxed structure and formation energy", "method": {"name": "r²SCAN", "program": "dft", "known_error": "On magnetic metals in our tests, it missed measured formation enthalpies by 0.08 eV per atom and volumes by 2% on average. Its competing phases and elements may have used one too. Put on one zero, their energies agreed within 0.13 meV per atom in nine of ten, but about one magnetic run in fifty ended in another state."}, "notes": ["A learned potential took the relaxation's first steps, and DFT finished it. No distortion of lower symmetry was looked for, except any that an order of spins or orbitals brings, so the crystal may be unstable against one.", "The hull is built from a list of measured and predicted phases of these elements, in the same method. Most of those were relaxed by a learned potential and then loosely by DFT, which in a few left the potential's cell as it was.", "In our tests the cohesive energies of 22 transition metals missed by 0.4 eV per atom on average, and a compound carries its elements' errors in proportion.", "The states at the Fermi level are averaged over about 0.1 eV.", "The formation energy is relative to hcp Sc (ferromagnetic in r²SCAN, unlike the real metal; the moments lower that metal by about 40 meV per Sc atom), antiferromagnetic bcc Cr and graphite.", "r²SCAN puts the magnetic metals Cr, Fe and Co too low in energy beside many of their compounds, so one that has been made can seem unstable, most of all where that element is among its competing phases. In our tests, the formation energies of CoSb, Co₂P, Zr₂Co, HfCo₂, FeGe, FeSi and Cr₃Si lay about 0.1 to 0.2 eV per atom above measured ones, but those of Pt's alloys with Cr or Fe (CrPt₃, FePt, FePt₃ and Fe₃Pt) lay about as far below.", "r²SCAN can give a metal moments that are too large, or that the real one lacks, and can choose the wrong order."], "structure": {"cell": {"a": 3.266, "c": 9.005}, "sites": [["Sc", "2a", 0, 0, 0], ["Cr", "2c", "1/3", "2/3", 0.25], ["C", "4f", "1/3", "2/3", 0.6652]], "relaxed_in": "r²SCAN", "before_relaxation": {"source": "a calculated one from the Materials Project", "space_group": "P6_3/mmc", "cell": {"a": 3.246, "c": 9.011}, "sites": [["Sc", "2a", 0, 0, 0], ["Cr", "2c", "1/3", "2/3", 0.25], ["C", "4f", "1/3", "2/3", 0.6657]]}}, "values": {"formation_energy_eV_per_atom": -0.386, "energy_above_hull_meV_per_atom": 1, "cohesive_energy_eV_per_atom": 6.07, "band_gap_eV": 0.0, "states_at_fermi_level_per_eV_per_atom": 0.37, "unenhanced_sommerfeld_coefficient_mJ_per_K2_per_mol_of_atoms": 0.87, "density_g_per_cm3": 4.83, "volume_Å3_per_atom": 10.4, "magnetic_order": "antiferromagnetic", "kind_of_order_is_decided_in_this_method": true, "net_moment_μB_per_formula_unit": 0.0, "dimensions_of_bonding": 3, "is_polar": false, "nearest_neighbours_Å": {"C–C": 1.53, "Cr–C": 2.03, "Sc–C": 2.4}, "neighbours": {"Sc": "6 C at 2.40 Å, 6 Cr at 2.94 Å and 6 Sc at 3.27 Å [ScC₆ octahedron, angles 86 to 94°]", "Cr": "6 C at 2.03 Å and 6 Sc at 2.94 Å", "C": "1 C at 1.53 Å, 3 Cr at 2.03 Å and 3 Sc at 2.40 Å"}, "shortest_distances_of_other_pairs_Å": {"Cr–Cr": 3.27}, "lowest_mixture_of_other_formulas": [{"formula": "Sc2Cr2C3", "space_group": "C2/m", "share_of_atoms": 0.875, "formation_energy_eV_per_atom": -0.442, "structure_is_by_analogy": true}, {"formula": "C", "share_of_atoms": 0.125}], "energy_above_that_mixture_meV_per_atom": 1}, "notes_on_the_results": {"notes": ["Through its 6 C, Sc shares edges with 6 Sc and 6 Cr, and corners with 6 Cr. Through its 6 C, Cr shares edges with 6 Sc and 6 Cr, and corners with 6 Sc.", "No other structure of this formula was found to lie lower.", "The relaxed crystal is itself among the listed phases, one from the Materials Project, and the Materials Project or the COD lists a sample in its space group."]}, "run_times": {"relaxation_and_ground_state": ["r²SCAN single point, 10 runs (8 atoms): from 4 s (720 k-points, light settings) to 18 s (1,350 k-points, spin-polarised) on 4 vCPUs (AMD EPYC), summing to 98 s.", "r²SCAN single point, 12 runs (spin-polarised): from 9 s (16 atoms, 432 k-points, light settings) to 26 s (32 atoms, 180 k-points, light settings) on 16 vCPUs (AMD EPYC), summing to 2.8 min.", "r²SCAN relaxation, 8 runs (spin-polarised): from 10 s (8 atoms, 720 k-points, 6 steps) to 29 s (32 atoms, 120 k-points, 6 steps) on 16 vCPUs (AMD EPYC), summing to 1.9 min.", "r²SCAN single point with band energies (16 atoms, 528 k-points, bands at 255 k-points, spin-polarised): 28 s on 16 vCPUs (AMD EPYC).", "Together these used 90 vCPU-minutes."]}}